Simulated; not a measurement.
{"compound": "C9H18N3O6Sb", "formula": "C9H18N3O6Sb", "g_per_mol": 386.0, "smiles": "CN(C)C(=O)[O][Sb]([O]C(=O)N(C)C)[O]C(=O)N(C)C", "crystal": "The start is a measured structure (at 150 K, Graeme A. Horley et al., 2002, doi:10.1021/ic0202716; COD 4318567). As it's used here, it's in P2_1/c and is made of molecules, with 4 C9H18N3O6Sb in a primitive cell.", "method": "Plane-wave PAW DFT in VASP 6.6.1, at 520 eV, without spin–orbit coupling. rev-vdW-DF2 relaxed the crystal, with its cell and in its starting symmetry unless a mode at Γ proved clearly unstable, and the free molecule. r²SCAN-D4, r²SCAN+rVV10 and, in all but the dearest crystals, PBE0-D4 are single points on those structures. The compound is taken to stay this crystal and to evaporate whole: melting, other crystal forms, the loss of a ligand and decomposition weren't calculated, so a value doesn't show that it can be sublimed. Each molecule is in a cube that keeps it over 9 Å from its images, with a dipole correction. The crystal's k-mesh is 2×2×2 for its energies, in a primitive cell of 8.7×11.8×14.1 Å, and repeats over at least 10.5 Å for its relaxation. PBE0's exact exchange is cut off at 7 Å in both phases. No larger or smaller molecule was tried in the vapour. Every method shares rev-vdW-DF2's harmonic vibrations. The crystal has no thermal expansion or disorder, which overstates the entropy of sublimation and the pressure. The gas is ideal, with one conformer and any mirror image. Above its melting point the real pressure is the liquid's, which is lower. The vibrations come from finite differences, of 0.007 Å in the gas and 0.007 Å in the crystal, in a cell of 296 atoms at one k-point, with Phonopy and no dipole–dipole correction. Imaginary modes count as real, and none as under 8 cm⁻¹. By our own approximation, each group that can turn has a weak further spring, so that its entropy tends to a free rotor's and doesn't grow without limit.", "known_errors": ["In a check against measurements, rev-vdW-DF2 met our marks for enthalpies and temperatures, but missed our mark for changes between like compounds. They're mostly halides, carbonyls, cyclopentadienyls and β-diketonates, with no amide or alkoxide. Some vibrations, single points and gases' shapes were redone after its first scores.", "On 69 measured crystals the enthalpy's mean error was 13% in rev-vdW-DF2, 13% in r²SCAN-D4, 19% in r²SCAN+rVV10 and 11% in PBE0-D4, with biases of +8%, +3%, +17% and +3%. Part of that is the measurements', as two of one compound differ by 13% on average, in the 39 that have several. In rev-vdW-DF2 the change between 92 like pairs was off by 14 kJ/mol (81% of its mean size), with the right sign in 40 of the 53 changes of 10 kJ/mol or more.", "On 29, the kelvins at which a measured pressure is reached were off by 8%, 12%, 8% and 12%, in that order of methods, and the pressures by a mean 1.0, 1.6, 1.0 and 1.7 powers of ten. For the 16 metal-organics, hypothetical packings included, log10 of the calculated pressure over the measured one averaged +1.2, +1.9, +0.1 and +2.4, and 9 M(acac)3's entropies of sublimation were 12 to 20% too high, which r²SCAN+rVV10's high enthalpies offset.", "Hypothetical packings were off by 24% in 25 enthalpies and 15% in 6 temperatures, in rev-vdW-DF2. The worst temperature, ZrBr4's, was off by -44%.", "A second DFT program, our DFT code, repeated 44 early crystals' static energies on the same structures. It differed by a mean 1.5% in r²SCAN+rVV10, but was always lower in rev-vdW-DF2: by 4 to 7% for compounds with carbon, and by up to 18% for halides.", "In small crystals, 680 eV (six tested) or finer grids (five) moved the static energies by 0.6% at most. Another 3 Å on the least vacuum and the mesh's least repeat (eleven) moved them by up to 0.3%, or 2% in SbI3. A larger cell for the vibrations moved six crystals' entropies by up to 1.6%, and their lowest optical modes by up to 7%, but in 39 whose first cell had forces of over 0.04 eV/Å it moved the entropy by up to 6%, and in 17 of those a low mode by 10 to 58%. ", "For a random 30 early molecules of over 35 atoms, a longer search of the gas's shapes, from another seed, gained at most 0.6 kJ/mol (0.3% of the static energy). "], "spin": {"net_unpaired_electrons": "0", "about": "No other spin of the crystal's own molecule was calculated."}, "sublimation": [{"change": "C9H18N3O6Sb, crystal → C9H18N3O6Sb, gas", "static_energy_kJ_per_mol": {"rev-vdW-DF2": 149.0, "r²SCAN-D4": 141.1, "r²SCAN+rVV10": 158.2, "PBE0-D4": 135.4, "range": "22.8 kJ/mol, 16% of their mean size"}, "enthalpy_at_298_K_kJ_per_mol": {"rev-vdW-DF2": 142.9, "r²SCAN-D4": 135.0, "r²SCAN+rVV10": 152.1, "PBE0-D4": 129.3, "range": "22.8 kJ/mol, 16% of their mean size"}, "entropy_at_298_K_and_1_bar_J_per_mol_K": 260, "zero_point_change_kJ_per_mol": -6.6}], "vapour_pressure_over_the_crystal": {"°C": [25, 125, 175, 225], "log10_Pa": {"r²SCAN-D4": [-5.1, 0.8, 2.8, 4.3], "r²SCAN+rVV10": [-8.1, -1.4, 0.8, 2.6], "PBE0-D4": [-4.1, 1.6, 4.9]}, "K_at_which_it_is_133_Pa_(1_Torr)": {"rev-vdW-DF2": 455, "r²SCAN-D4": 430, "r²SCAN+rVV10": 485, "PBE0-D4": 411, "range": "74 K, 17% of their mean size"}}, "parts_of_the_first_static_energy_kJ_per_mol": {"parting_the_rigid_molecules_in_rev-vdW-DF2": 188.8, "their_relaxing_in_the_gas_in_rev-vdW-DF2": -39.8, "the_D4_term_of_r²SCAN-D4": 76.6, "the_D4_term_of_PBE0-D4": 132.6}, "in_rev-vdW-DF2": {"mean_bonds_Å": {"measured": {"Sb–O": 2.044}, "relaxed_crystal": {"Sb–O": 2.102}, "gas": {"Sb–O": 2.151}}, "crystal": {"density_g_per_cm3": 1.868, "short_contacts_between_molecules_Å": {"Sb···O": 2.63, "Sb···C": 3.37, "O···H": 2.36}, "lowest_optical_modes_at_Γ_cm-1": "12 27 31 32 32 35 44 45 45 51 53 55", "space_group": "P2_1/c", "hall_symbol": "-P 2ybc", "cell_Å_and_degrees": [8.701, 14.121, 11.767, 90.0, 108.28, 90.0], "fractional_sites": "Sb 0.4212 0.5693 0.3183; O 0.6509 0.6751 0.2807; O 0.1294 0.5955 0.2051; O 0.6933 0.5120 0.5243; O 0.4438 0.5984 0.1482; O 0.2708 0.4609 0.2221; O 0.5888 0.4599 0.3331; N 0.6076 0.6919 0.0782; N 0.9958 0.4566 0.1320; N 0.8257 0.3978 0.4516; C 0.5712 0.6564 0.1729; C 0.1308 0.5065 0.1863; C 0.7019 0.4588 0.4393; C 0.7423 0.7588 0.1000; C 0.5111 0.6664 0.9563; C 0.0003 0.3565 0.1030; C 0.8382 0.5033 0.0957; C 0.8351 0.3366 0.3544; C 0.9661 0.3975 0.5596; H 0.7177 0.8243 0.1421; H 0.7580 0.7767 0.0136; H 0.8545 0.7264 0.1588; H 0.5000 0.5890 0.9456; H 0.5709 0.6940 0.8937; H 0.3880 0.6969 0.9334; H 0.1228 0.3282 0.1429; H 0.9618 0.3475 0.0050; H 0.9157 0.3166 0.1379; H 0.8539 0.5788 0.0815; H 0.7783 0.4957 0.1653; H 0.7606 0.4711 0.0124; H 0.8519 0.2622 0.3839; H 0.9394 0.3577 0.3256; H 0.7233 0.3426 0.2791; H 0.9684 0.4631 0.6097; H 0.9631 0.3377 0.6187; H 0.0769 0.3923 0.5336"}, "gas": {"C9H18N3O6Sb": {"search": "The learned potential OrbMol-v2 relaxed 64 shaken starts, with any groups turned, and no other isomer tried. DFT relaxed the shape that it has in the crystal's start, and the potential's lowest. The second ended lower, by 3.8 kJ/mol.", "dipole_D": 3.37, "symmetry_within_0.3_Å": {"symmetry_number": 1}, "lowest_modes_cm-1": "25 30 48 49 63 63 67 73 76 99 121 126", "structure_Å": "Sb -0.258 -0.561 0.707; O 0.433 1.330 2.037; O -2.117 0.977 0.356; O -1.475 -1.682 -1.050; O 1.844 -0.052 0.998; O -0.191 0.911 -0.771; O 0.739 -1.797 -0.790; N 2.702 1.680 2.239; N -1.754 2.490 -1.346; N -0.236 -2.959 -2.515; C 1.635 0.992 1.763; C -1.384 1.452 -0.562; C -0.346 -2.136 -1.442; C 4.066 1.295 1.923; C 2.517 2.843 3.087; C -3.048 3.122 -1.163; C -0.896 3.018 -2.392; C -1.411 -3.359 -3.268; C 1.048 -3.471 -2.960; H 4.590 2.126 1.421; H 4.053 0.423 1.262; H 4.619 1.046 2.846; H 1.446 3.020 3.222; H 2.982 3.731 2.626; H 2.988 2.680 4.072; H -3.578 2.622 -0.347; H -3.644 3.047 -2.089; H -2.920 4.190 -0.917; H 0.040 2.453 -2.418; H -0.674 4.083 -2.201; H -1.397 2.940 -3.372; H -1.531 -4.456 -3.240; H -1.312 -3.049 -4.322; H -2.294 -2.885 -2.829; H 1.839 -3.072 -2.319; H 1.060 -4.574 -2.914; H 1.236 -3.169 -4.005"}}}, "run_times": ["r²SCAN single point on a molecule, to choose its spin, in VASP (37 atoms): 66 s on 16 vCPUs (AMD EPYC).", "rev-vdW-DF2 relaxation of a crystal and its cell in VASP (148 atoms): 1,789 s on 16 vCPUs (AMD EPYC).", "rev-vdW-DF2 force constants of a crystal by finite differences in VASP, 14 runs (296 atoms): 1,877 to 4,001 s each on 32 vCPUs (AMD EPYC, Intel Xeon).", "phonons and free energies from the force constants, in Phonopy (148 atoms): 6 s on 4 vCPUs (AMD EPYC).", "single points on a crystal, up to r²SCAN+rVV10, in VASP (148 atoms): 1,102 s on 16 vCPUs (AMD EPYC).", "single points on a crystal, up to PBE0, in VASP (148 atoms): 6,322 s on 32 vCPUs (AMD EPYC).", "rev-vdW-DF2 single point on a molecule in its crystal's shape, in VASP (37 atoms): 209 s on 16 vCPUs (Intel Xeon).", "a search of a molecule's shapes, with the learned potential OrbMol-v2 (37 atoms): 263 s on 8 vCPUs (AMD EPYC).", "rev-vdW-DF2 relaxation of a molecule in VASP, 2 runs (37 atoms): 1,844 to 1,886 s each on 16 vCPUs (AMD EPYC).", "rev-vdW-DF2 force constants of a molecule by finite differences in VASP, 3 runs (37 atoms): 3,832 to 4,105 s each on 16 vCPUs (Intel Xeon).", "single points on a molecule, up to r²SCAN+rVV10, in VASP (37 atoms): 930 s on 16 vCPUs (Intel Xeon).", "single points on a molecule, up to PBE0, in VASP (37 atoms): 461 s on 16 vCPUs (AMD EPYC)."]}